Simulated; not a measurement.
{"formula": "NiRuF5", "space_group": "C2/c", "property": "surface energy and band edges", "of": {"face": "(1 1 0)", "termination": "half a plane of Ru, with F at 0.51 Å beneath it as cut"}, "method": {"name": "r²SCAN+U (U = 2.4 eV on Ni) on a slab", "program": "dft"}, "notes": ["The cut leaves half of one plane on each side, and a face that ends in a whole plane can have very different values.", "The cut breaks 7.7 Ru–F (1.97 to 2.08 Å) bonds per nm², for the two new faces together.", "With a U, the d or f electrons at a face may have several states, and no other was sought.", "The slab is bare and stoichiometric. A learned potential (PET-OMat) chose its cut and starting positions, from which r²SCAN+U relaxed it, with its middle held.", "The remaining notes are on the crystal's structure and ground state.", "r²SCAN+U can choose the wrong magnetic order, or give one to a crystal that really has none."], "caution": "Some of these results are doubtful; see the notes after them.", "values": {"surface_energy_J_per_m2": null, "ionisation_energy_eV": null, "electron_affinity_eV": null}, "structure": {"cell": {"a": 7.83, "b": 6.932, "c": 7.922, "beta": 116.93}, "sites": [["Ni", "4e", 0, 0.0954, 0.25], ["Ru", "4c", 0.25, 0.25, 0], ["F", "4e", 0, 0.7916, 0.25], ["F", "8f", 0.1097, 0.2862, 0.15], ["F", "8f", 0.2105, 0.0317, 0.4992]], "relaxed_in": "r²SCAN+U (U = 2.4 eV on Ni)", "starting_structure": "a calculated one from the Alexandria database", "slab": {"atoms": 140, "thickness_A": 24.6, "surface_cell": {"a": 7.92, "b": 10.46, "gamma": 109.8}}}, "ground_state": {"method": "r²SCAN+U", "program": "dft", "energy_above_hull_meV_per_atom": 172, "magnetic_order": "antiferromagnetic", "kind_of_order_is_decided_in_this_method": false}, "notes_on_the_results": {"notes": ["More than 3.5 Å below the face, neighbouring atoms move 0.6 Å against each other as the slab relaxes, so it may no longer be a piece of this crystal. So its figures are unreliable, and none is given as a value.", "The remaining notes are on the crystal's structure and ground state.", "The magnetic order is undecided, since the lowest states are too close to rank with confidence.", "The crystal has moments on Ru, which has no U, and in our tests on such compounds the gap in r²SCAN+U was typically a third of HSE06's.", "The ground state leaves out spin–orbit coupling, which is strong on Ru, and can change or remove the moments, and with them the order and any gap."], "on_the_method": {"known_error": "None applies, since it gives no value."}}, "run_times": {"this_property": ["The learned potential PET-OMat, first guess at the structure, which DFT may not use (28 atoms): 7 s on 4 vCPUs (AMD EPYC).", "The learned potential PET-OMat, screening and relaxations of candidate slabs, 5 runs: from 9 s (at most 96 atoms) to 9.8 min (at most 96 atoms, 8 faces) on 16 vCPUs, summing to 25 min.", "r²SCAN+U relaxation in a fixed cell, 7 runs (spin-polarised, cell with vacuum): from 6.6 min (84 atoms, 9 k-points, 10 steps) to 54 min (168 atoms, 9 k-points, 10 steps) on 16 vCPUs (Intel Xeon), summing to 2.2 h.", "r²SCAN+U relaxation in a fixed cell, 2 runs (spin-polarised, cell with vacuum): 36 min (168 atoms, 16 k-points, 10 steps) and 38 min (140 atoms, 20 k-points, 8 steps) on 32 vCPUs (Intel Xeon).", "r²SCAN+U single point, 9 runs (spin-polarised): from 57 s (28 atoms, 84 k-points) to 24 min (84 atoms, 42 k-points, cell with vacuum) on 16 vCPUs (Intel Xeon), summing to 89 min.", "r²SCAN+U single point, 2 runs (spin-polarised, cell with vacuum): 28 min (168 atoms, 36 k-points) and 64 min (140 atoms, 42 k-points) on 32 vCPUs (Intel Xeon).", "r²SCAN+U single point with band energies, 3 runs (spin-polarised): from 14 s (28 atoms, 3×3×3 k-mesh, bands at 1 k-point) to 20 min (168 atoms, 9 k-points, bands at 14 k-points, cell with vacuum) on 16 vCPUs (Intel Xeon), summing to 21 min.", "r²SCAN+U single point with band energies, 2 runs (spin-polarised, cell with vacuum): 40 min (168 atoms, 36 k-points, bands at 14 k-points) and 41 min (140 atoms, 42 k-points, bands at 17 k-points) on 32 vCPUs (Intel Xeon).", "HSE06 single point with band energies (28 atoms, 3×3×3 k-mesh, bands at 2 k-points, spin-polarised): 3.0 min on 16 vCPUs (Intel Xeon).", "Together these used 203 vCPU-hours.", "These runs were for 4 cuts of its faces together."]}}